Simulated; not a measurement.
{"formula": "NaSc(SeO3)2", "space_group": "Pnma", "property": "relaxed structure and ground state", "method": {"name": "PBE+D3", "program": "dft", "in_general": "The crystal is relaxed with density functional theory in a plane-wave PAW code, using PBE+D3, with spin. That is PBE, a GGA functional, with the D3(BJ) correction for dispersion forces. DFT starts from a learned potential's guess (PET-MAD or PET-OMat) where that lies near the starting structure, and from the starting structure too where the guess goes far. A few collinear magnetic orders are tried wherever a moment survives, and the relaxation keeps the starting symmetry unless such an order lowers it. All this is at 0 K, for perfectly ordered crystals, without zero-point energy, spin–orbit coupling or a Hubbard U."}, "structure": {"cell": {"a": 12.697, "b": 5.528, "c": 8.191}, "sites": [["Na", "4c", 0.1102, 0.25, 0.0125], ["Sc", "4c", 0.4016, 0.25, 0.2015], ["Se", "4c", 0.2068, 0.25, 0.4975], ["Se", "4c", 0.4269, 0.25, 0.7826], ["O", "4c", 0.3365, 0.25, 0.4378], ["O", "4c", 0.4761, 0.25, 0.9772], ["O", "8d", 0.0055, 0.5116, 0.1964], ["O", "8d", 0.2116, 0.0063, 0.628]], "relaxed_in": "PBE+D3", "starting_structure": "a measured one from the Crystallography Open Database", "before_relaxation": {"space_group": "Pnma", "cell": {"a": 12.807, "b": 5.465, "c": 8.141}, "sites": [["Na", "4c", 0.1139, 0.25, 0.0119], ["Sc", "4c", 0.4001, 0.25, 0.1999], ["Se", "4c", 0.2076, 0.25, 0.4948], ["Se", "4c", 0.4312, 0.25, 0.7818], ["O", "4c", 0.3338, 0.25, 0.4359], ["O", "4c", 0.4751, 0.25, 0.9762], ["O", "8d", 0.0029, 0.5123, 0.1993], ["O", "8d", 0.2102, 0.0089, 0.6233]]}}, "values": {"volume_Å3_per_atom": 14.37, "density_g_per_cm3": 3.72, "formation_energy_eV_per_atom": -1.77, "band_gap_eV": 3.84, "least_direct_gap_eV": 3.9, "magnetic_order": "none"}, "measured": ["Measured at 298 K: a = 12.807 Å, b = 5.465 Å and c = 8.141 Å (Song and Ok, Inorganic Chemistry, 2015; COD 4342919). The relaxed volume is 0.9% larger. In the measured cell, the relaxed fractional coordinates put every atom within 0.06 Å of its measured place."], "notes_on_the_results": {"notes": ["Relaxed NaSc(SeO₃)₂: space group Pnma, 40 atoms in the primitive cell, 14.37 Å³ per atom, 3.72 g/cm³", "Neighbours: Na has 8 O at 2.48 to 2.91 Å. Sc has 6 O at 2.07 to 2.13 Å [ScO₆ octahedron, angles 83 to 94°]. Se1 and Se2 have 3 O at 1.71 to 1.72 Å [SeO₃ trigonal pyramid]. O1 has 1 Se at 1.72 Å, 1 Sc at 2.10 Å (Se–O–Sc 130°) and 2 Na at 2.91 Å. O2 has 1 Se at 1.71 Å and 1 Sc at 2.07 Å (Se–O–Sc 131°). O3 has 1 Se at 1.72 Å, 1 Sc at 2.13 Å (Se–O–Sc 132°) and 2 Na at 2.48 and 2.61 Å. O4 has 1 Se at 1.72 Å, 1 Sc at 2.11 Å (Se–O–Sc 133°) and 1 Na at 2.83 Å. The shortest Na–Sc distance is 3.54 Å and Na–Na 3.94 Å.", "Formation energy: −1.770 eV per atom, from bcc Na (space group Im-3m), hcp Sc (space group P6_3/mmc), trigonal Se (space group P3_121) and O₂ molecules.", "Magnetism: no moments survive from a start with parallel spins.", "Band gap (PBE+D3): 3.84 eV, indirect, from Γ to the zone-boundary point k = (0, 0, 0.5). The least direct gap is 3.90 eV, at a point near k = (0.11, 0.06, 0). Here k is in the reciprocal axes of the conventional cell."]}, "run_times": {"this_calculation": ["The learned potential PET-MAD, first guess at the structure, which DFT may not use (40 atoms): 17 s on 4 vCPUs (AMD EPYC).", "PBE+D3 single point (40 atoms, 24 k-points, spin-polarised): 50 s on 4 vCPUs (AMD EPYC).", "PBE+D3 single point (40 atoms, 105 k-points): 31 s on 16 vCPUs (AMD EPYC).", "PBE+D3 relaxation (40 atoms, 24 k-points, 7 steps): 13 s on 16 vCPUs (AMD EPYC).", "PBE+D3 single point with band energies, 2 runs (40 atoms, 16 k-points): 13 s (bands at 35 k-points) and 17 s (bands at 59 k-points) on 16 vCPUs (AMD EPYC).", "PBE+D3 single point with band energies (40 atoms, 16 k-points, bands at 13 k-points): 30 s on 4 vCPUs (AMD EPYC).", "s-dftd3, D3 dispersion energies at several volumes (40 atoms): 1 s on 4 vCPUs (Intel Xeon).", "Together these used 26 vCPU-minutes."]}}